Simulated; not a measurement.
{"molecule": "MoO(OMe)", "what": "How methoxooxomolybdenum ionises, takes up an electron and breaks into ions, in the gas", "formula": "CH3MoO2", "ligands": {"OMe": "methoxo"}, "about": "Each species is calculated as one molecule in vacuum, in its lowest form found. Molecules are chosen to fill series, and some have never been made.", "series": ["The ions of MO(OMe), in the gas", "The ions of Mo(O)X, in the gas", "The ions of MoOₙ(OMe), in the gas", "The ions of MoO(OMe)ₙ, in the gas", "Ions by the loss of O from MO(OMe), in the gas", "Ions by the loss of O from Mo(O)X, in the gas", "Ions by the loss of O from MoO(OMe)ₙ, in the gas", "Ions by the loss of OMe from MO(OMe), in the gas", "Ions by the loss of X from Mo(O)X, in the gas", "Ions by the loss of OMe from MoOₙ(OMe), in the gas"], "method": {"program": "PySCF 2.15.1, with density fitting. Our own code converges most of its orbitals, by direct minimisation, moves the atoms, and does some of its sums in a faster order.", "structures": "Relaxed in ωB97X-D3(BJ) and def2-TZVP (def2-SVP on C and H past 12 atoms), with core potentials beyond Kr, and with diffuse s and p functions for an anion. Differences of its forces gave the harmonic vibrations. Hirshfeld's charges and spins rest on spherical, spin-restricted Hartree–Fock atoms in their ground configurations, with fractional fillings.", "search": "A neutral's shapes, conformers and spins were searched with the learned potential OrbMol-v2, and then with DFT. Each ion was relaxed in its likely spins, first in def2-SVP, from the neutral's structure, from forms that the potential proposed and, with up to 8 atoms, from stretched and bent ones. It's the lowest form that any start reached, even if its bonds changed. Other isomers weren't searched for, and may lie lower.", "energies": "Differences of single points on those structures, with all electrons and scalar relativity (X2C), in x2c-TZVPPall with diffuse s, p and d functions (on H, x2c-TZVPall with a diffuse s). Each electronic state is the lowest found in ωB97X-D3(BJ), and the other methods start from it. Open shells are unrestricted, and so is a singlet where that was found to lower it. The main method is ωB97M-V, whose VV10 term is added after convergence, and B2GP-PLYP is a double hybrid. Each species has the spin that is lowest in ωB97M-V, unless all three other functionals put another lower. PBE0, and r²SCAN more so, tend to spread a hole or an extra electron too widely, which makes such ions too stable. An anion counts only if it holds its electron, in ωB97M-V and at its own structure, since the energy of one that doesn't depends on the basis.", "CCSD(T)": "On BHandHLYP's determinant of the same state, in x2c-QZVPPall with diffuse s to f functions (on H, x2c-TZVPPall with diffuse s and p). The empty orbitals are cut to the natural ones with fillings over about 10⁻⁴, and MP2 adds the rest. The valence is correlated, with the outer core of groups 1 to 12 and the filled d shell of groups 13 and 14. It isn't extrapolated to a complete basis.", "shared_terms": "Every method's value includes the same spin–orbit shift, from two-component X2C with Boettger's screening, in a split-valence basis, with 30% exact and 70% non-collinear Slater exchange, whose spin part is scaled where a transition metal's spin would otherwise change. In tests that scaling itself lowered a state by up to 0.14 eV (2% of an ionisation energy), and which states had it isn't recorded. The shift can also miss much of a degenerate level's lowering, which matters most in small radicals of heavy metals. Adiabatic values and thresholds are for 0 K, with the same unscaled zero-point energies. Vertical ones have none. An affinity is positive where the anion lies below the neutral.", "neutrals_whose_search_was_refined_in_PBE0-D3(BJ)_in_dft": ["MoO", "OCH3"]}, "checks_against_measurements": ["On 24 measured vertical ionisation energies of transition metals' compounds (d⁰ and d¹⁰ halides and oxides, metallocenes and two carbonyls), ωB97M-V is off by a mean of 0.22 eV (2.3%), which passes the limit of 5% that was set beforehand, as do its trends. It had no case like this one, so this counts as unchecked.", "On 23 measured adiabatic ionisation energies of transition metals' compounds (small oxides, carbonyls, Cp compounds and three monofluorides), ωB97M-V is off by a mean of 0.22 eV (2.9%), which passes the limit of 5% that was set beforehand, as do its trends. It had no case like this one, so this counts as unchecked.", "On 36 measured adiabatic electron affinities of transition metals' compounds (mostly oxides and carbonyls, with only two halides), ωB97M-V is off by a mean of 0.20 eV (9.8%), which passes the limit of 12% that was set beforehand, as do its trends. It had no case like this one, so this counts as unchecked.", "On 14 measured vertical detachment energies (two thirds of them of metal halides' closed-shell anions), ωB97M-V is off by a mean of 0.13 eV (2.7%), but that is too few to judge. It gave no value for 1 more. Its mean signed error is -2.0%, and its largest is 0.22 eV. Its differences between related molecules are 17% off, and 5 of the 5 that are clearly not zero have the right sign. The other methods' mean errors are PBE0-D3(BJ) 11.1% on 14, r²SCAN-D4 15.0% on 14, B2GP-PLYP-D3(BJ) 5.4% on 14, CCSD(T) 1.2% on 14.", "On 16 measured thresholds of dissociative ionisation (of halomethanes, three hydrides and three carbonyls), ωB97M-V is off by a mean of 0.25 eV (2.1%), which passes the limit of 3% that was set beforehand, as do its trends. It had no case like this one, so this counts as unchecked.", "Vertical affinities and the other thresholds have no check of their own."], "check_of_the_search": "120 of these molecules, of up to 25 atoms, were drawn at random and calculated again from other starts, with twice the search. Of 63 main-group ones, 59 kept their ionisation energies and adiabatic affinity within 0.05 eV (about 0.5% of an ionisation energy), and in 1 a value changed by over 0.2 eV or only one search found the ion. Of 57 with a transition metal, 54 kept their ionisation energies and adiabatic affinity within 0.05 eV (about 0.5% of an ionisation energy), and in none a value changed by over 0.2 eV or only one search found the ion.", "check_in_a_second_code": "Psi4 1.11 repeated ωB97M-V's single points for 56 small molecules drawn at random, from its own first guess and with no search for the electronic state. Of 99 adiabatic ionisation energies and affinities, 88 agree within 0.02 eV (about 0.2% of an ionisation energy, or 1% of an affinity), and 9 differ by over 0.1 eV. In 8 of those Psi4's total energies are the higher, as they would be if it stopped in a higher state. The median difference is 0.3 meV. ", "doubts": ["Some of these results are doubtful; see the notes after them."], "ionisation": {"vertical_ionisation_energy": {"eV": {"ωB97M-V": 7.76, "PBE0-D3(BJ)": 7.84, "r²SCAN-D4": 7.89, "B2GP-PLYP-D3(BJ)": 7.66, "CCSD(T)": 7.81}, "agreement": "They agree on its sign, and span 0.23 eV (3% of ωB97M-V's).", "of_which_eV": {"spin–orbit": 0.0}}, "adiabatic_ionisation_energy": {"eV": {"ωB97M-V": 7.61, "PBE0-D3(BJ)": 7.71, "r²SCAN-D4": 7.75, "B2GP-PLYP-D3(BJ)": 7.56, "CCSD(T)": 7.72}, "agreement": "They agree on its sign, and span 0.19 eV (2% of ωB97M-V's).", "of_which_eV": {"zero-point": 0.01, "spin–orbit": 0.0}}, "the_ion's_relaxation_from_the_neutral's_structure_in_ωB97M-V_eV": -0.15, "the_orbital_that_is_emptied_in_ωB97M-V": {"percent_on": {"Mo 5s": 49, "Mo 4d": 29, "O 2p": 15, "beyond the free atoms' filled and partly filled shells": 7}, "rms_radius_Å": 1.7, "without_that_electron_it_is_a": "triplet"}}, "attachment": {"vertical_electron_affinity": {"eV": {"ωB97M-V": 0.97, "PBE0-D3(BJ)": 0.73, "r²SCAN-D4": 0.66, "B2GP-PLYP-D3(BJ)": 0.84, "CCSD(T)": 0.93}, "agreement": "They agree on its sign, and span 0.31 eV (32% of ωB97M-V's).", "of_which_eV": {"spin–orbit": 0.0}}, "adiabatic_electron_affinity": {"eV": {"ωB97M-V": 1.05, "PBE0-D3(BJ)": 0.79, "r²SCAN-D4": 0.73, "B2GP-PLYP-D3(BJ)": 0.94, "CCSD(T)": 1.03}, "agreement": "They agree on its sign, and span 0.32 eV (30% of ωB97M-V's).", "of_which_eV": {"zero-point": 0.03, "spin–orbit": 0.0}}, "anion's_vertical_detachment_energy": {"eV": {"ωB97M-V": 1.08, "PBE0-D3(BJ)": 0.81, "r²SCAN-D4": 0.72, "B2GP-PLYP-D3(BJ)": 0.94, "CCSD(T)": 1.02}, "agreement": "They agree on its sign, and span 0.36 eV (33% of ωB97M-V's).", "of_which_eV": {"spin–orbit": 0.0}}, "the_ion's_relaxation_from_the_neutral's_structure_in_ωB97M-V_eV": -0.05, "the_extra_electron's_orbital_in_the_relaxed_anion_in_ωB97M-V": {"percent_on": {"Mo 5s": 66, "Mo 4d": 26, "O 2p": 5}, "rms_radius_Å": 2.2, "without_that_electron_it_is_a": "quartet"}}, "breaking": {"a_threshold_is": "The least energy that an electron has to bring, for two parts at rest in their lowest forms. An ion can appear later than that, since no barrier or rate of breaking is calculated, and attachment happens only at the molecule's resonances, which aren't calculated either. A negative threshold means that the step gives out energy. To break a bond into neutrals or an ion pair, an electron usually has to excite the molecule first, which can take several eV more than the energy given. Only the breaks that are listed were calculated, and another, such as one within a ligand or the loss of H2 or HX, may need less.", "breaks": [{"parts": [{"species": "Mo(OMe)", "name": "methoxomolybdenum", "spins": {"Mo(OMe)": "sextet", "Mo(OMe)⁺": "quintet", "Mo(OMe)⁻": "quintet"}, "in_ωB97M-V_eV": {"adiabatic ionisation energy": 7.11, "adiabatic electron affinity": 0.74}}, {"species": "O", "name": "oxygen atom", "spins": {"O": "triplet", "O⁺": "quartet", "O⁻": "doublet"}, "in_ωB97M-V_eV": {"adiabatic ionisation energy": 13.79, "adiabatic electron affinity": 1.47}}], "thresholds": [{"bond dissociation energy at 0 K": "MoO(OMe) → Mo(OMe) + O", "eV": {"ωB97M-V": 6.61, "PBE0-D3(BJ)": 6.5, "r²SCAN-D4": 6.78, "B2GP-PLYP-D3(BJ)": 6.96, "CCSD(T)": 6.89}, "agreement": "They agree on its sign, and span 0.46 eV (7% of ωB97M-V's).", "of_which_eV": {"zero-point": -0.1, "spin–orbit": 0.0}}, {"dissociative ionisation": "e⁻ + MoO(OMe) → Mo(OMe)⁺ + O + 2 e⁻", "eV": {"ωB97M-V": 13.71, "PBE0-D3(BJ)": 13.67, "r²SCAN-D4": 13.96, "B2GP-PLYP-D3(BJ)": 13.99, "CCSD(T)": 13.99}, "agreement": "They agree on its sign, and span 0.32 eV (2% of ωB97M-V's).", "of_which_eV": {"zero-point": -0.1, "spin–orbit": 0.0}, "dissociation_energy_of_MoO(OMe)⁺_into_these_in_ωB97M-V_eV": 6.1}, {"dissociative ionisation": "e⁻ + MoO(OMe) → Mo(OMe) + O⁺ + 2 e⁻", "eV": {"ωB97M-V": 20.39, "PBE0-D3(BJ)": 20.33, "r²SCAN-D4": 20.46, "B2GP-PLYP-D3(BJ)": 20.61, "CCSD(T)": 20.4}, "agreement": "They agree on its sign, and span 0.28 eV (1% of ωB97M-V's).", "of_which_eV": {"zero-point": -0.1, "spin–orbit": 0.0}, "dissociation_energy_of_MoO(OMe)⁺_into_these_in_ωB97M-V_eV": 12.78}, {"dissociative attachment": "e⁻ + MoO(OMe) → Mo(OMe)⁻ + O", "eV": {"ωB97M-V": 5.87, "PBE0-D3(BJ)": 6.0, "r²SCAN-D4": 6.3, "B2GP-PLYP-D3(BJ)": 6.34, "CCSD(T)": 6.1}, "agreement": "They agree on its sign, and span 0.47 eV (8% of ωB97M-V's).", "of_which_eV": {"zero-point": -0.12, "spin–orbit": -0.01}, "dissociation_energy_of_MoO(OMe)⁻_into_these_in_ωB97M-V_eV": 6.91}, {"dissociative attachment": "e⁻ + MoO(OMe) → Mo(OMe) + O⁻", "eV": {"ωB97M-V": 5.14, "PBE0-D3(BJ)": 5.13, "r²SCAN-D4": 5.29, "B2GP-PLYP-D3(BJ)": 5.58, "CCSD(T)": 5.5}, "agreement": "They agree on its sign, and span 0.45 eV (9% of ωB97M-V's).", "of_which_eV": {"zero-point": -0.1, "spin–orbit": 0.0}, "dissociation_energy_of_MoO(OMe)⁻_into_these_in_ωB97M-V_eV": 6.19}, {"ion pair": "e⁻ + MoO(OMe) → Mo(OMe)⁺ + O⁻ + e⁻", "eV": {"ωB97M-V": 12.24, "PBE0-D3(BJ)": 12.3, "r²SCAN-D4": 12.47, "B2GP-PLYP-D3(BJ)": 12.61, "CCSD(T)": 12.6}, "agreement": "They agree on its sign, and span 0.37 eV (3% of ωB97M-V's).", "of_which_eV": {"zero-point": -0.1, "spin–orbit": 0.0}}]}, {"parts": [{"species": "MoO", "name": "molybdenum monoxide", "spins": {"MoO": "quintet", "MoO⁺": "quartet", "MoO⁻": "quartet"}, "in_ωB97M-V_eV": {"adiabatic ionisation energy": 7.53, "adiabatic electron affinity": 1.18}}, {"species": "OCH3", "name": "methoxy radical", "spins": {"OCH3": "doublet", "OCH3⁺": "singlet", "OCH3⁻": "singlet"}, "in_ωB97M-V_eV": {"adiabatic ionisation energy, to OCH3⁺ (rearranged)": 7.17, "adiabatic electron affinity": 1.46}, "notes": ["OCH3⁺ has 1 stretched or broken C–H bond (1.89 Å) and 1 new O–H contact at a bonding distance (0.98 Å).", "In the search's def2-SVP, the lowest form with the neutral's bonds is a triplet 3.5 eV higher, which may not be a minimum."]}], "thresholds": [{"bond dissociation energy at 0 K": "MoO(OMe) → MoO + OCH3", "eV": {"ωB97M-V": 4.45, "PBE0-D3(BJ)": 4.33, "r²SCAN-D4": 4.36, "B2GP-PLYP-D3(BJ)": 4.65, "CCSD(T)": 4.62}, "agreement": "They agree on its sign, and span 0.32 eV (7% of ωB97M-V's).", "of_which_eV": {"zero-point": -0.15, "spin–orbit": -0.05}}, {"dissociative ionisation": "e⁻ + MoO(OMe) → MoO⁺ + OCH3 + 2 e⁻", "eV": {"ωB97M-V": 11.99, "PBE0-D3(BJ)": 11.96, "r²SCAN-D4": 12.03, "B2GP-PLYP-D3(BJ)": 12.03, "CCSD(T)": 12.04}, "agreement": "They agree on its sign, and span 0.08 eV (1% of ωB97M-V's).", "of_which_eV": {"zero-point": -0.14, "spin–orbit": 0.0}, "dissociation_energy_of_MoO(OMe)⁺_into_these_in_ωB97M-V_eV": 4.38}, {"dissociative ionisation": "e⁻ + MoO(OMe) → MoO + OCH3⁺ (rearranged) + 2 e⁻", "eV": {"ωB97M-V": 11.63, "PBE0-D3(BJ)": 11.69, "r²SCAN-D4": 11.8, "B2GP-PLYP-D3(BJ)": 11.82, "CCSD(T)": 11.77}, "agreement": "They agree on its sign, and span 0.19 eV (2% of ωB97M-V's).", "of_which_eV": {"zero-point": -0.04, "spin–orbit": -0.05}, "dissociation_energy_of_MoO(OMe)⁺_into_these_in_ωB97M-V_eV": 4.02}, {"dissociative attachment": "e⁻ + MoO(OMe) → MoO⁻ + OCH3", "eV": {"ωB97M-V": 3.27, "PBE0-D3(BJ)": 3.41, "r²SCAN-D4": 3.48, "B2GP-PLYP-D3(BJ)": 3.59, "CCSD(T)": 3.39}, "agreement": "They agree on its sign, and span 0.32 eV (10% of ωB97M-V's).", "of_which_eV": {"zero-point": -0.15, "spin–orbit": -0.04}, "dissociation_energy_of_MoO(OMe)⁻_into_these_in_ωB97M-V_eV": 4.32}, {"dissociative attachment": "e⁻ + MoO(OMe) → MoO + OCH3⁻", "eV": {"ωB97M-V": 2.99, "PBE0-D3(BJ)": 2.95, "r²SCAN-D4": 2.97, "B2GP-PLYP-D3(BJ)": 3.15, "CCSD(T)": 3.08}, "agreement": "They agree on its sign, and span 0.20 eV (7% of ωB97M-V's).", "of_which_eV": {"zero-point": -0.18, "spin–orbit": -0.05}, "dissociation_energy_of_MoO(OMe)⁻_into_these_in_ωB97M-V_eV": 4.04}, {"ion pair": "e⁻ + MoO(OMe) → MoO⁻ + OCH3⁺ (rearranged) + e⁻", "eV": {"ωB97M-V": 10.45, "PBE0-D3(BJ)": 10.77, "r²SCAN-D4": 10.92, "B2GP-PLYP-D3(BJ)": 10.76, "CCSD(T)": 10.53}, "agreement": "They agree on its sign, and span 0.47 eV (4% of ωB97M-V's).", "of_which_eV": {"zero-point": -0.04, "spin–orbit": -0.04}}]}], "notes": ["In ωB97M-V the lowest dissociative ionisation here is e⁻ + MoO(OMe) → MoO + OCH3⁺ (rearranged) + 2 e⁻, at 11.63 eV. It's the lowest in the other methods too.", "Of the thresholds given, the lowest whose ion keeps its own bonds is e⁻ + MoO(OMe) → MoO⁺ + OCH3 + 2 e⁻, at 11.99 eV.", "In ωB97M-V the lowest dissociative attachment here is e⁻ + MoO(OMe) → MoO + OCH3⁻, at 2.99 eV. It's the lowest in the other methods too."]}, "structures": [{"species": "MoO(OMe)", "spin": "quartet", "⟨S²⟩_in_ωB97M-V": 3.77, "spins_relaxed": ["doublet", "quartet"], "electronic_energies_of_other_low_spins_over_this_one_eV": {"doublet": {"ωB97M-V": 0.5, "PBE0-D3(BJ)": 0.6, "r²SCAN-D4": 0.52, "B2GP-PLYP-D3(BJ)": 0.56, "note": "This is a mixture of spins (⟨S²⟩ is 1.57 in ωB97M-V), so the pure doublet's gap may differ much."}}, "starts_relaxed": {"by the learned potential": 50, "by DFT": 10}, "in_ωB97X-D3(BJ)": {"parts": [{"part": "Mo", "count": 1, "Hirshfeld_charge_e": 0.6, "Hirshfeld_spin": 2.91}, {"part": "O", "count": 1, "distances_Å": {"Mo–O": 1.676}, "Hirshfeld_charge_e": -0.4, "Hirshfeld_spin": 0.03}, {"part": "OMe", "count": 1, "distances_Å": {"Mo–O": 1.876}, "Hirshfeld_charge_e": -0.2, "Hirshfeld_spin": 0.06}], "angles_degrees": {"O–Mo–O": [142]}, "zero_point_energy_eV": 1.212, "harmonic_wavenumbers_cm⁻¹": "51 90 204 269 556 1034 1179 1186 1200 1485 1502 1505 3043 3117 3122", "atoms_Å": "Mo 0.000 0.000 0.000; O 1.652 0.151 0.239; C -1.535 -1.921 -1.985; O -1.269 -0.949 -1.004; H -2.391 -2.526 -1.673; H -1.775 -1.434 -2.934; H -0.672 -2.577 -2.131"}}, {"species": "MoO(OMe)⁺", "spin": "triplet", "⟨S²⟩_in_ωB97M-V": 2.01, "spins_relaxed": ["singlet", "triplet", "quintet"], "electronic_energies_of_other_low_spins_over_this_one_eV": {"singlet": {"ωB97M-V": 0.32, "PBE0-D3(BJ)": 0.29, "r²SCAN-D4": 0.16, "B2GP-PLYP-D3(BJ)": 0.28, "note": "This is a mixture of spins (⟨S²⟩ is 1.00 in ωB97M-V), so the pure singlet's gap may differ much. It's probably about twice as large."}}, "starts_relaxed": {"by the learned potential": 44, "by DFT": 13}, "in_ωB97X-D3(BJ)": {"parts": [{"part": "Mo", "count": 1, "Hirshfeld_charge_e": 1.21, "Hirshfeld_spin": 1.92}, {"part": "O", "count": 1, "distances_Å": {"Mo–O": 1.63}, "Hirshfeld_charge_e": -0.23, "Hirshfeld_spin": -0.03}, {"part": "OMe", "count": 1, "distances_Å": {"Mo–O": 1.815}, "Hirshfeld_charge_e": 0.02, "Hirshfeld_spin": 0.11}], "angles_degrees": {"O–Mo–O": [130]}, "zero_point_energy_eV": 1.221, "harmonic_wavenumbers_cm⁻¹": "60 109 195 203 597 1095 1153 1168 1182 1482 1487 1493 3087 3189 3192", "atoms_Å": "Mo 0.000 0.000 0.000; O 1.575 -0.333 0.255; C -1.654 -1.973 -1.826; O -1.248 -0.888 -0.973; H -2.626 -2.318 -1.476; H -1.732 -1.587 -2.842; H -0.919 -2.775 -1.774"}}, {"species": "MoO(OMe)⁻", "spin": "triplet", "⟨S²⟩_in_ωB97M-V": 2.03, "spins_relaxed": ["singlet", "triplet", "quintet"], "electronic_energies_of_other_low_spins_over_this_one_eV": {"singlet": {"ωB97M-V": 0.39, "PBE0-D3(BJ)": 0.28, "r²SCAN-D4": 0.11, "B2GP-PLYP-D3(BJ)": 0.28, "note": "This is a mixture of spins (⟨S²⟩ is 1.00 in ωB97M-V), so the pure singlet's gap may differ much. It's probably about twice as large."}}, "starts_relaxed": {"by the learned potential": 60, "by DFT": 18}, "in_ωB97X-D3(BJ)": {"parts": [{"part": "Mo", "count": 1, "Hirshfeld_charge_e": -0.1, "Hirshfeld_spin": 2.02}, {"part": "O", "count": 1, "distances_Å": {"Mo–O": 1.705}, "Hirshfeld_charge_e": -0.52, "Hirshfeld_spin": -0.04}, {"part": "OMe", "count": 1, "distances_Å": {"Mo–O": 1.918}, "Hirshfeld_charge_e": -0.38, "Hirshfeld_spin": 0.02}], "angles_degrees": {"O–Mo–O": [145]}, "zero_point_energy_eV": 1.183, "harmonic_wavenumbers_cm⁻¹": "59 70 171 235 495 965 1182 1188 1214 1476 1497 1501 2975 3020 3033", "atoms_Å": "Mo 0.000 0.000 0.000; O 1.491 0.578 0.592; C -0.683 -2.296 -2.075; O -0.847 -1.265 -1.165; H -1.519 -3.008 -2.005; H -0.656 -1.912 -3.106; H 0.248 -2.853 -1.902"}}], "notes_on_the_results": {"doubts": ["ωB97M-V is 0.36 eV from CCSD(T) for e⁻ + MoO(OMe) → Mo(OMe) + O⁻ (and over 0.35 eV for 1 more threshold), so the main value is unsure.", "CCSD(T) is unsure, since its triples move it by 0.76 eV for e⁻ + MoO(OMe) → Mo(OMe) + O⁺ + 2 e⁻ (and over 0.6 eV for 2 more thresholds).", "The methods disagree on the spin of MoO⁺: the doublet is lower in ωB97M-V, by up to 0.10 eV. The relaxed MoO⁺ is taken as the quartet in every method.", "The methods disagree on the spin of MoO⁻: the sextet is lower in PBE0-D3(BJ) and r²SCAN-D4, by up to 0.23 eV. The relaxed MoO⁻ is taken as the quartet in every method."]}, "run_times": ["search over shapes, conformers and spins, with the learned potential OrbMol-v2, 2 runs (6 to 7 atoms): 23 to 32 s each on 4 vCPUs (AMD EPYC).", "ωB97X-D3(BJ) relaxations of a neutral species, with its vibrations, and its single points in four functionals and with spin–orbit coupling, and its ions at that structure, its Hartree–Fock orbitals and its dipole in small fields, in PySCF, 5 runs (1 to 7 atoms): 36 to 1,262 s each on 4 vCPUs (AMD EPYC).", "CCSD(T) in a quadruple-zeta basis, in PySCF, 6 runs (7 atoms): 307 to 820 s each on 16 vCPUs (AMD EPYC, Intel Xeon).", "search over the ions' shapes, conformers and spins, with the learned potential OrbMol-v2, 3 runs (5 to 7 atoms): 34 to 45 s each on 4 vCPUs (AMD EPYC, Intel Xeon).", "ωB97X-D3(BJ) relaxations of a cation, with its vibrations, and its single points in four functionals and with spin–orbit coupling, in PySCF, 5 runs (1 to 7 atoms): 7 to 839 s each on 4 vCPUs (AMD EPYC, Intel Xeon).", "ωB97X-D3(BJ) relaxations of an anion, with its vibrations, and its single points in four functionals and with spin–orbit coupling, in PySCF, 5 runs (1 to 7 atoms): 10 to 1,373 s each on 4 vCPUs (AMD EPYC, Intel Xeon).", "CCSD(T) in a quadruple-zeta basis, in PySCF, 6 runs (6 atoms): 198 to 505 s each on 8 vCPUs (AMD EPYC, Intel Xeon).", "CCSD(T) in a quadruple-zeta basis, in PySCF, 9 runs (1 to 5 atoms): 5 to 182 s each on 4 vCPUs (AMD EPYC)."]}